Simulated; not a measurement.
{"formula": "C7H5KO5S", "space_group": "P-1", "property": "infrared spectrum", "method": {"name": "r²SCAN+rVV10, from the harmonic vibrations at Γ and the Born charges, with the response to a field in r²SCAN", "program": "dft", "known_error": "In our tests of r²SCAN on 200 measured infrared and Raman lines of 41 crystals, half of the frequencies were within 1.6% and nine in ten within 7%, soft ones worst, but no intensity was compared with a measurement."}, "notes": ["By symmetry, the optical modes are 57Ag, seen in Raman spectra alone; and 54Au, seen in infrared spectra alone.", "Only a few kinds of bond are examined in naming a mode's motion, so it may also stretch others.", "The lines are at their harmonic, transverse frequencies. Stability away from Γ wasn't calculated. Intensities are areas, averaged over directions and for a mole of the formula as it's written. A relative one has the largest as 100, and is null where symmetry forbids the line. Only the main shares of the kinetic energy are given.", "Harmonic stretches of bonds to H lie several per cent above the real ones.", "The remaining notes are on the crystal's structure and ground state.", "The gap in r²SCAN+rVV10 is typically 20 to 30% too narrow, by our tests."], "caution": "Some of these results are doubtful; see the notes after them.", "structure": {"cell": {"a": 6.224, "b": 7.496, "c": 9.819, "alpha": 107.57, "beta": 99.72, "gamma": 101.67}, "sites": [["K", "2i", 0.2001, 0.2692, 0.0564], ["H", "2i", -0.0115, 0.8566, 0.2829], ["H", "2i", 0.0734, 0.1996, 0.487], ["H", "2i", 0.2921, 0.6282, 0.8605], ["H", "2i", 0.375, 0.2798, 0.6434], ["H", "2i", 0.4321, 0.323, 0.4095], ["C", "2i", 0.0769, 0.7811, 0.4755], ["C", "2i", 0.1112, 0.8107, 0.3475], ["C", "2i", 0.1835, 0.6946, 0.6946], ["C", "2i", 0.2378, 0.7292, 0.562], ["C", "2i", 0.3091, 0.7856, 0.3054], ["C", "2i", 0.4384, 0.7105, 0.5214], ["C", "2i", 0.4723, 0.7366, 0.3917], ["O", "2i", 0.0055, 0.706, 0.7277], ["O", "2i", 0.2277, 0.9513, 0.1139], ["O", "2i", 0.2614, 0.6219, 0.0244], ["O", "2i", 0.342, 0.6433, 0.772], ["O", "2i", 0.4004, 0.1137, 0.8384], ["S", "2i", 0.3564, 0.8177, 0.1399]], "relaxed_in": "r²SCAN+rVV10", "starting_structure": "a measured one from the Crystallography Open Database"}, "values": {"infrared_active_lines": 54, "strongest_line_cm-1": 3077, "its_intensity_km_per_mol": 3926, "total_intensity_km_per_mol": 9071, "highest_polar_longitudinal_frequency_cm-1": 3211, "lines": [{"frequency_cm-1": 36, "symmetry": "Ag", "relative_intensity": null, "raman_active": true, "kinetic_energy": "C 35%, O 34%, K 15%"}, {"frequency_cm-1": 49, "symmetry": "Ag", "relative_intensity": null, "raman_active": true, "kinetic_energy": "C 31%, O 30%, K 29%"}, {"frequency_cm-1": 52, "symmetry": "Au", "relative_intensity": 0, "raman_active": false, "kinetic_energy": "O 63%, K 22%"}, {"frequency_cm-1": 67, "symmetry": "Ag", "relative_intensity": null, "raman_active": true, "kinetic_energy": "O 46%, K 23%, S 20%"}, {"frequency_cm-1": 79, "symmetry": "Ag", "relative_intensity": null, "raman_active": true, "kinetic_energy": "O 66%, C 20%"}, {"frequency_cm-1": 84, "symmetry": "Au", "relative_intensity": 0, "raman_active": false, "kinetic_energy": "C 55%, O 20%"}, {"frequency_cm-1": 87, "symmetry": "Au", "relative_intensity": 0, "raman_active": false, "kinetic_energy": "O 53%, C 26%"}, {"frequency_cm-1": 89, "symmetry": "Ag", "relative_intensity": null, "raman_active": true, "kinetic_energy": "O 59%, S 18%, C 16%"}, {"frequency_cm-1": 95, "symmetry": "Au", "relative_intensity": 0, "raman_active": false, "kinetic_energy": "O 45%, C 37%"}, {"frequency_cm-1": 105, "symmetry": "Ag", "relative_intensity": null, "raman_active": true, "kinetic_energy": "O 71%, C 16%"}, {"frequency_cm-1": 116, "symmetry": "Au", "relative_intensity": 0, "raman_active": false, "kinetic_energy": "O 64%, C 30%"}, {"frequency_cm-1": 119, "symmetry": "Ag", "relative_intensity": null, "raman_active": true, "kinetic_energy": "C 44%, K 32%, O 19%"}, {"frequency_cm-1": 128, "symmetry": "Ag", "relative_intensity": null, "raman_active": true, "kinetic_energy": "O 90%"}, {"frequency_cm-1": 129, "symmetry": "Au", "relative_intensity": 0, "raman_active": false, "kinetic_energy": "K 63%, O 23%"}, {"frequency_cm-1": 134, "symmetry": "Ag", "relative_intensity": null, "raman_active": true, "kinetic_energy": "K 33%, C 32%, O 25%"}, {"frequency_cm-1": 139, "symmetry": "Au", "relative_intensity": 0, "raman_active": false, "kinetic_energy": "O 71%, C 20%"}, {"frequency_cm-1": 146, "symmetry": "Ag", "relative_intensity": null, "raman_active": true, "kinetic_energy": "C 71%"}, {"frequency_cm-1": 156, "symmetry": "Au", "relative_intensity": 2, "raman_active": false, "kinetic_energy": "K 56%, O 30%"}, {"frequency_cm-1": 162, "symmetry": "Ag", "relative_intensity": null, "raman_active": true, "kinetic_energy": "K 53%, O 33%"}, {"frequency_cm-1": 166, "symmetry": "Ag", "relative_intensity": null, "raman_active": true, "kinetic_energy": "K 50%, O 26%, C 22%"}, {"frequency_cm-1": 168, "symmetry": "Au", "relative_intensity": 1, "raman_active": false, "kinetic_energy": "K 40%, O 32%, C 24%"}, {"frequency_cm-1": 179, "symmetry": "Ag", "relative_intensity": null, "raman_active": true, "kinetic_energy": "O 43%, K 31%, C 22%"}, {"frequency_cm-1": 180, "symmetry": "Au", "relative_intensity": 0, "raman_active": false, "kinetic_energy": "O 47%, K 33%"}, {"frequency_cm-1": 225, "symmetry": "Au", "relative_intensity": 0, "raman_active": false, "kinetic_energy": "O 57%, C 37%"}, {"frequency_cm-1": 234, "symmetry": "Ag", "relative_intensity": null, "raman_active": true, "kinetic_energy": "O 53%, C 41%"}, {"frequency_cm-1": 267, "symmetry": "Ag", "relative_intensity": null, "raman_active": true, "kinetic_energy": "O 63%, C 27%"}, {"frequency_cm-1": 268, "symmetry": "Au", "relative_intensity": 0, "raman_active": false, "kinetic_energy": "O 62%, C 28%"}, {"frequency_cm-1": 298, "symmetry": "Au", "relative_intensity": 2, "raman_active": false, "kinetic_energy": "O 55%, C 29%"}, {"frequency_cm-1": 298, "symmetry": "Ag", "relative_intensity": null, "raman_active": true, "kinetic_energy": "O 56%, C 29%"}, {"frequency_cm-1": 357, "symmetry": "Au", "relative_intensity": 1, "raman_active": false, "kinetic_energy": "C 46%, O 44%"}, {"frequency_cm-1": 358, "symmetry": "Ag", "relative_intensity": null, "raman_active": true, "kinetic_energy": "C 46%, O 45%"}, {"frequency_cm-1": 385, "symmetry": "Au", "relative_intensity": 0, "raman_active": false, "kinetic_energy": "O 58%, C 34%"}, {"frequency_cm-1": 386, "symmetry": "Ag", "relative_intensity": null, "raman_active": true, "kinetic_energy": "O 56%, C 35%"}, {"frequency_cm-1": 418, "symmetry": "Au", "relative_intensity": 0, "raman_active": false, "kinetic_energy": "C 72%, H 27%", "motion": "bends C₇H₅O₂ groups"}, {"frequency_cm-1": 420, "symmetry": "Ag", "relative_intensity": null, "raman_active": true, "kinetic_energy": "C 71%, H 28%", "motion": "bends C₇H₅O₂ groups"}, {"frequency_cm-1": 467, "symmetry": "Au", "relative_intensity": 0, "raman_active": false, "kinetic_energy": "C 47%, O 46%", "motion": "bends C₇H₅O₂ groups"}, {"frequency_cm-1": 468, "symmetry": "Ag", "relative_intensity": null, "raman_active": true, "kinetic_energy": "C 47%, O 47%", "motion": "bends C₇H₅O₂ groups"}, {"frequency_cm-1": 484, "symmetry": "Au", "relative_intensity": 0, "raman_active": false, "kinetic_energy": "C 43%, O 42%"}, {"frequency_cm-1": 490, "symmetry": "Ag", "relative_intensity": null, "raman_active": true, "kinetic_energy": "O 44%, C 41%"}, {"frequency_cm-1": 522, "symmetry": "Ag", "relative_intensity": null, "raman_active": true, "kinetic_energy": "O 62%, C 27%", "motion": "bends C₇H₅O₂ groups"}, {"frequency_cm-1": 523, "symmetry": "Au", "relative_intensity": 1, "raman_active": false, "kinetic_energy": "O 62%, C 28%", "motion": "bends C₇H₅O₂ groups"}, {"frequency_cm-1": 552, "symmetry": "Au", "relative_intensity": 2, "raman_active": false, "kinetic_energy": "O 53%, C 22%, S 17%", "motion": "bends SO₃ groups"}, {"frequency_cm-1": 557, "symmetry": "Ag", "relative_intensity": null, "raman_active": true, "kinetic_energy": "O 58%, C 21%, S 15%"}, {"frequency_cm-1": 563, "symmetry": "Au", "relative_intensity": 2, "raman_active": false, "kinetic_energy": "O 54%, C 23%"}, {"frequency_cm-1": 566, "symmetry": "Ag", "relative_intensity": null, "raman_active": true, "kinetic_energy": "O 47%, C 30%"}, {"frequency_cm-1": 629, "symmetry": "Au", "relative_intensity": 8, "raman_active": false, "kinetic_energy": "O 42%, S 37%, C 18%", "motion": "bends SO₃ groups"}, {"frequency_cm-1": 633, "symmetry": "Ag", "relative_intensity": null, "raman_active": true, "kinetic_energy": "O 42%, S 36%, C 18%", "motion": "bends SO₃ groups"}, {"frequency_cm-1": 642, "symmetry": "Au", "relative_intensity": 0, "raman_active": false, "kinetic_energy": "C 92%", "motion": "bends C₇H₅O₂ groups"}, {"frequency_cm-1": 642, "symmetry": "Ag", "relative_intensity": null, "raman_active": true, "kinetic_energy": "C 92%", "motion": "bends C₇H₅O₂ groups"}, {"frequency_cm-1": 702, "symmetry": "Au", "relative_intensity": 2, "raman_active": false, "kinetic_energy": "C 72%, H 17%", "motion": "bends C₇H₅O₂ groups"}, {"frequency_cm-1": 704, "symmetry": "Ag", "relative_intensity": null, "raman_active": true, "kinetic_energy": "C 75%, H 18%", "motion": "bends C₇H₅O₂ groups"}, {"frequency_cm-1": 709, "symmetry": "Ag", "relative_intensity": null, "raman_active": true, "kinetic_energy": "C 42%, O 37%", "motion": "bends C₇H₅O₂ groups"}, {"frequency_cm-1": 709, "symmetry": "Au", "relative_intensity": 6, "raman_active": false, "kinetic_energy": "C 45%, O 34%", "motion": "bends C₇H₅O₂ groups"}, {"frequency_cm-1": 776, "symmetry": "Au", "relative_intensity": 1, "raman_active": false, "kinetic_energy": "C 75%, H 20%", "motion": "bends C₇H₅O₂ groups"}, {"frequency_cm-1": 779, "symmetry": "Ag", "relative_intensity": null, "raman_active": true, "kinetic_energy": "C 75%, H 20%", "motion": "bends C₇H₅O₂ groups"}, {"frequency_cm-1": 815, "symmetry": "Au", "relative_intensity": 0, "raman_active": false, "kinetic_energy": "C 61%, O 27%"}, {"frequency_cm-1": 817, "symmetry": "Ag", "relative_intensity": null, "raman_active": true, "kinetic_energy": "C 61%, O 27%"}, {"frequency_cm-1": 861, "symmetry": "Au", "relative_intensity": 0, "raman_active": false, "kinetic_energy": "H 74%, C 25%", "motion": "bends C₇H₅O₂ groups"}, {"frequency_cm-1": 865, "symmetry": "Ag", "relative_intensity": null, "raman_active": true, "kinetic_energy": "H 73%, C 26%", "motion": "bends C₇H₅O₂ groups"}, {"frequency_cm-1": 874, "symmetry": "Au", "relative_intensity": 1, "raman_active": false, "kinetic_energy": "H 55%, C 44%", "motion": "bends C₇H₅O₂ groups"}, {"frequency_cm-1": 886, "symmetry": "Ag", "relative_intensity": null, "raman_active": true, "kinetic_energy": "H 61%, C 38%", "motion": "bends C₇H₅O₂ groups"}, {"frequency_cm-1": 965, "symmetry": "Ag", "relative_intensity": null, "raman_active": true, "kinetic_energy": "H 87%", "motion": "bends C₇H₅O₂ groups"}, {"frequency_cm-1": 966, "symmetry": "Au", "relative_intensity": 7, "raman_active": false, "kinetic_energy": "H 91%", "motion": "bends C₇H₅O₂ groups"}, {"frequency_cm-1": 990, "symmetry": "Au", "relative_intensity": 0, "raman_active": false, "kinetic_energy": "H 73%, C 27%", "motion": "bends C₇H₅O₂ groups"}, {"frequency_cm-1": 992, "symmetry": "Ag", "relative_intensity": null, "raman_active": true, "kinetic_energy": "H 75%, C 24%", "motion": "bends C₇H₅O₂ groups"}, {"frequency_cm-1": 1001, "symmetry": "Ag", "relative_intensity": null, "raman_active": true, "kinetic_energy": "H 72%, C 28%", "motion": "bends C₇H₅O₂ groups"}, {"frequency_cm-1": 1005, "symmetry": "Au", "relative_intensity": 14, "raman_active": false, "kinetic_energy": "O 63%, C 23%", "motion": "stretches S–O"}, {"frequency_cm-1": 1011, "symmetry": "Au", "relative_intensity": 0, "raman_active": false, "kinetic_energy": "H 75%, C 25%", "motion": "bends C₇H₅O₂ groups"}, {"frequency_cm-1": 1012, "symmetry": "Ag", "relative_intensity": null, "raman_active": true, "kinetic_energy": "O 53%, C 30%", "motion": "stretches S–O symmetrically"}, {"frequency_cm-1": 1037, "symmetry": "Au", "relative_intensity": 2, "raman_active": false, "kinetic_energy": "C 53%, H 28%", "motion": "bends C₇H₅O₂ groups"}, {"frequency_cm-1": 1040, "symmetry": "Ag", "relative_intensity": null, "raman_active": true, "kinetic_energy": "C 47%, H 27%, O 20%"}, {"frequency_cm-1": 1114, "symmetry": "Au", "relative_intensity": 7, "raman_active": false, "kinetic_energy": "C 68%", "motion": "stretches C–C symmetrically"}, {"frequency_cm-1": 1115, "symmetry": "Ag", "relative_intensity": null, "raman_active": true, "kinetic_energy": "C 71%", "motion": "stretches C–C symmetrically"}, {"frequency_cm-1": 1128, "symmetry": "Ag", "relative_intensity": null, "raman_active": true, "kinetic_energy": "H 69%, C 29%", "motion": "bends C₇H₅O₂ groups"}, {"frequency_cm-1": 1128, "symmetry": "Au", "relative_intensity": 2, "raman_active": false, "kinetic_energy": "H 69%, C 29%", "motion": "bends C₇H₅O₂ groups"}, {"frequency_cm-1": 1139, "symmetry": "Au", "relative_intensity": 2, "raman_active": false, "kinetic_energy": "C 51%, O 23%, H 21%"}, {"frequency_cm-1": 1142, "symmetry": "Ag", "relative_intensity": null, "raman_active": true, "kinetic_energy": "C 53%, H 24%, O 19%"}, {"frequency_cm-1": 1163, "symmetry": "Au", "relative_intensity": 9, "raman_active": false, "kinetic_energy": "O 51%, S 31%", "motion": "stretches S–O antisymmetrically"}, {"frequency_cm-1": 1171, "symmetry": "Ag", "relative_intensity": null, "raman_active": true, "kinetic_energy": "O 55%, S 35%", "motion": "stretches S–O antisymmetrically"}, {"frequency_cm-1": 1204, "symmetry": "Au", "relative_intensity": 1, "raman_active": false, "kinetic_energy": "H 83%", "motion": "bends C₇H₅O₂ groups"}, {"frequency_cm-1": 1205, "symmetry": "Ag", "relative_intensity": null, "raman_active": true, "kinetic_energy": "H 84%", "motion": "bends C₇H₅O₂ groups"}, {"frequency_cm-1": 1252, "symmetry": "Ag", "relative_intensity": null, "raman_active": true, "kinetic_energy": "O 54%, S 44%", "motion": "stretches S–O antisymmetrically"}, {"frequency_cm-1": 1257, "symmetry": "Au", "relative_intensity": 11, "raman_active": false, "kinetic_energy": "O 54%, S 44%", "motion": "stretches S–O antisymmetrically"}, {"frequency_cm-1": 1276, "symmetry": "Au", "relative_intensity": 20, "raman_active": false, "kinetic_energy": "C 47%, H 33%, O 19%"}, {"frequency_cm-1": 1279, "symmetry": "Ag", "relative_intensity": null, "raman_active": true, "kinetic_energy": "C 49%, H 31%, O 19%"}, {"frequency_cm-1": 1333, "symmetry": "Au", "relative_intensity": 0, "raman_active": false, "kinetic_energy": "H 76%, C 24%", "motion": "bends C₇H₅O₂ groups"}, {"frequency_cm-1": 1334, "symmetry": "Ag", "relative_intensity": null, "raman_active": true, "kinetic_energy": "H 75%, C 24%", "motion": "bends C₇H₅O₂ groups"}, {"frequency_cm-1": 1372, "symmetry": "Au", "relative_intensity": 0, "raman_active": false, "kinetic_energy": "C 97%", "motion": "stretches C–C antisymmetrically"}, {"frequency_cm-1": 1374, "symmetry": "Ag", "relative_intensity": null, "raman_active": true, "kinetic_energy": "C 97%", "motion": "stretches C–C antisymmetrically"}, {"frequency_cm-1": 1417, "symmetry": "Ag", "relative_intensity": null, "raman_active": true, "kinetic_energy": "C 67%, H 31%", "motion": "stretches C–C"}, {"frequency_cm-1": 1419, "symmetry": "Au", "relative_intensity": 2, "raman_active": false, "kinetic_energy": "C 69%, H 30%", "motion": "stretches C–C"}, {"frequency_cm-1": 1441, "symmetry": "Au", "relative_intensity": 1, "raman_active": false, "kinetic_energy": "H 54%, C 37%", "motion": "bends C₇H₅O₂ groups"}, {"frequency_cm-1": 1442, "symmetry": "Ag", "relative_intensity": null, "raman_active": true, "kinetic_energy": "H 54%, C 37%", "motion": "bends C₇H₅O₂ groups"}, {"frequency_cm-1": 1516, "symmetry": "Ag", "relative_intensity": null, "raman_active": true, "kinetic_energy": "C 63%, H 37%", "motion": "stretches C–C"}, {"frequency_cm-1": 1516, "symmetry": "Au", "relative_intensity": 0, "raman_active": false, "kinetic_energy": "C 63%, H 37%", "motion": "stretches C–C"}, {"frequency_cm-1": 1604, "symmetry": "Au", "relative_intensity": 0, "raman_active": false, "kinetic_energy": "C 92%", "motion": "stretches C–C"}, {"frequency_cm-1": 1605, "symmetry": "Ag", "relative_intensity": null, "raman_active": true, "kinetic_energy": "C 92%", "motion": "stretches C–C"}, {"frequency_cm-1": 1630, "symmetry": "Au", "relative_intensity": 0, "raman_active": false, "kinetic_energy": "C 89%", "motion": "stretches C–C antisymmetrically"}, {"frequency_cm-1": 1631, "symmetry": "Ag", "relative_intensity": null, "raman_active": true, "kinetic_energy": "C 89%", "motion": "stretches C–C antisymmetrically"}, {"frequency_cm-1": 1721, "symmetry": "Ag", "relative_intensity": null, "raman_active": true, "kinetic_energy": "C 65%, O 30%", "motion": "stretches C–O"}, {"frequency_cm-1": 1725, "symmetry": "Au", "relative_intensity": 17, "raman_active": false, "kinetic_energy": "C 65%, O 30%", "motion": "stretches C–O"}, {"frequency_cm-1": 3077, "symmetry": "Au", "relative_intensity": 100, "raman_active": false, "kinetic_energy": "H 94%", "motion": "stretches O–H"}, {"frequency_cm-1": 3077, "symmetry": "Ag", "relative_intensity": null, "raman_active": true, "kinetic_energy": "H 93%", "motion": "stretches O–H"}, {"frequency_cm-1": 3166, "symmetry": "Ag", "relative_intensity": null, "raman_active": true, "kinetic_energy": "H 92%", "motion": "stretches C–H"}, {"frequency_cm-1": 3167, "symmetry": "Au", "relative_intensity": 0, "raman_active": false, "kinetic_energy": "H 92%", "motion": "stretches C–H"}, {"frequency_cm-1": 3185, "symmetry": "Au", "relative_intensity": 0, "raman_active": false, "kinetic_energy": "H 92%", "motion": "stretches C–H"}, {"frequency_cm-1": 3189, "symmetry": "Ag", "relative_intensity": null, "raman_active": true, "kinetic_energy": "H 92%", "motion": "stretches C–H"}, {"frequency_cm-1": 3204, "symmetry": "Au", "relative_intensity": 0, "raman_active": false, "kinetic_energy": "H 92%", "motion": "stretches C–H"}, {"frequency_cm-1": 3205, "symmetry": "Ag", "relative_intensity": null, "raman_active": true, "kinetic_energy": "H 92%", "motion": "stretches C–H"}, {"frequency_cm-1": 3211, "symmetry": "Ag", "relative_intensity": null, "raman_active": true, "kinetic_energy": "H 92%", "motion": "stretches C–H"}, {"frequency_cm-1": 3211, "symmetry": "Au", "relative_intensity": 0, "raman_active": false, "kinetic_energy": "H 92%", "motion": "stretches C–H"}]}, "ground_state": {"method": "r²SCAN+rVV10", "program": "dft", "energy_above_hull_meV_per_atom": 168, "magnetic_order": "none"}, "notes_on_the_results": {"notes": ["The Born charges, as means over directions and each element's atoms, are 1.33 for K, 0.28 for H, 0.15 for C, −1.37 for O and 3.10 for S. A line's dipole needn't follow from the mean Born charges, since their principal values run from 0.00 to 2.06 for H, from −0.86 to 2.92 for C and from −2.82 to −0.50 for O.", "The lowest vibration at Γ, at 36 cm⁻¹, is too near zero to tell whether the crystal would distort.", "The remaining notes are on the crystal's structure and ground state.", "Its volume ends 5% smaller than in the measured structure from which it began."]}, "run_times": {"this_property": ["r²SCAN+rVV10 finite-difference Γ-point phonons with their ground state (38 atoms, 36 k-points): 6.3 min on 16 vCPUs (AMD EPYC).", "r²SCAN DFPT permittivity and Born charges with their ground state (38 atoms, 36 k-points, further k-points of its own for the field's response): 31 s on 16 vCPUs (Intel Xeon).", "Together these used 1.8 vCPU-hours."]}}